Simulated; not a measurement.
{"formula": "Ti2CrIr2AgAl2", "space_group": "P-4m2", "property": "Mössbauer parameters", "of": {"nucleus": "193Ir"}, "method": {"name": "r²SCAN", "program": "dft", "known_error": "These runs use the DFT code's usual PAW data, as the ground state did."}, "notes": ["The hyperfine field rests on the calculated magnetic order, leaves out its orbital and dipolar parts, which can be as large, and isn't given as a value. It has hardly been tested at this nucleus, and may be several times off.", "Spin–orbit coupling is left out, which can move the gradients at and beside Ir. In our tests it moved some heavy elements' by next to nothing, and Bi's in Bi₂Se₃ by over half.", "The gradients are those of the magnetic state, whose order, uneven filling of the orbitals or slight distortion can give a site a gradient or an asymmetry that the structure's symmetry forbids.", "The remaining notes are on the crystal's structure and ground state.", "r²SCAN puts the magnetic metals Cr, Fe and Co too low in energy beside many of their compounds, so one that has been made can seem unstable, most of all where that element is among its competing phases.", "r²SCAN can give a metal moments that are too large, or that the real one lacks, and can choose the wrong order."], "structure": {"cell": {"a": 4.337, "c": 6.172}, "sites": [["Ti", "2g", 0, 0.5, 0.24], ["Cr", "1a", 0, 0, 0], ["Ir", "1b", 0.5, 0.5, 0], ["Ir", "1d", 0, 0, 0.5], ["Ag", "1c", 0.5, 0.5, 0.5], ["Al", "2g", 0, 0.5, 0.7524]], "relaxed_in": "r²SCAN", "starting_structure": "a calculated one from the Open Quantum Materials Database"}, "values": {"sites": {"Ir1": {"isomer_shift_mm_per_s": 1.03, "quadrupole_splitting_mm_per_s": 0.81, "Vzz_1e21_V_per_m2": 5.27, "asymmetry": 0, "Vzz_axis": "along c", "contact_hyperfine_field_T": null}, "Ir2": {"isomer_shift_mm_per_s": 0.81, "quadrupole_splitting_mm_per_s": -0.85, "Vzz_1e21_V_per_m2": -5.51, "asymmetry": 0, "Vzz_axis": "along c", "contact_hyperfine_field_T": null}}, "mean_isomer_shift_mm_per_s": 0.92}, "ground_state": {"method": "r²SCAN", "program": "dft", "energy_above_hull_meV_per_atom": 78, "magnetic_order": "ferromagnetic"}, "notes_on_the_results": {"notes": ["The parameters are for atoms at rest. Velocities are for the γ ray of 73 keV. The splitting has the sign of eQVzz, for the ground level's tabulated quadrupole moment Q of +751 mb (Stone, IAEA, INDC(NDS)-0833, 2021). A site's number counts its element's sites in the structure's order.", "At Ir1 the calculation gives a contact hyperfine field of −17.0 T, counted as positive along the crystal's net spin moment.", "At Ir2 the calculation gives a contact hyperfine field of +14.9 T, counted as positive along the crystal's net spin moment.", "By Löwdin's projections in the DFT code, Ir1's d orbitals hold 8.03 electrons, and dxy + dx²−y² − (dxz + dyz)/2 − dz² is −0.11, with z along the axis of Vzz; Ir2's d orbitals hold 8.12 electrons, and dxy + dx²−y² − (dxz + dyz)/2 − dz² is +0.12, with z along the axis of Vzz. These counts move charge from anions to cations, so they compare only between sites with like neighbours, and to about 0.03 electron. A positive imbalance makes Vzz more positive, but uneven p orbitals, which aren't counted, often outweigh it.", "The isomer shift is against Ir metal, from the density at the nucleus by a straight line that is fitted to the measured shifts of 7 sites. So few sites make the known error itself unsure, and five of them are complex ions, which we calculated in salts of our own choice."]}, "run_times": {"this_property": ["r²SCAN single point with electric field gradients (8 atoms, 3,388 k-points, spin-polarised): 9.8 min on 4 vCPUs (Intel Xeon).", "r²SCAN single point with electric field gradients on a coarser k-mesh as a check (8 atoms, 1,694 k-points, spin-polarised): 1.9 min on 4 vCPUs (Intel Xeon).", "r²SCAN single point (8 atoms, 720 k-points, spin-polarised): 1.9 min on 4 vCPUs (AMD EPYC).", "Together these used 54 vCPU-minutes."]}}